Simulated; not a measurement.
{"formula": "SnSe", "space_group": "Pnma", "property": "the electronic and static permittivities, Born charges and optical vibrations at Γ", "method": {"name": "the dielectric response, starting from the crystal as relaxed in HSE06+D3", "program": "our DFT code", "as_run": ["Our DFT code calculated the response to a field and the vibrations at Γ by perturbation theory in HSE06+D3, for the relaxed crystal. The force constants come from a coarser k-mesh than usual, and are corrected by the change that r²SCAN shows between the two."], "in_general": "Perturbation theory gives the electronic permittivity and, except in most magnets, the Born charges. Where it can't take the ground state's functional, another stands in. Harmonic vibrations give the ions' part. Against measurements, r²SCAN's electronic permittivity was typically 5% off (HSE06's 2%), at worst 31% high or 66% low, and the top frequency 3%. Across 120 crystals, r²SCAN's static permittivity was typically 4% off below 20, and 21% above. Our DFT code gives the electrons' response and force constants. A repeat uses VASP. Our own scripts take slopes where runs give only forces or Berry phases, impose symmetry and sum rules, find the modes, and apply Gonze and Lee's formulas."}, "notes": ["Our DFT code calculated the response to a field and the vibrations at Γ by perturbation theory in HSE06+D3, for the relaxed crystal. The force constants come from a coarser k-mesh than usual, and are corrected by the change that r²SCAN shows between the two."], "caution": "Some of these results are doubtful; see the notes after them.", "values": {"electronic_permittivity": null, "static_permittivity": null, "refractive_index": null, "birefringence": null, "lowest_optical_vibration_at_Γ_in_cm⁻¹": null, "highest_vibration_at_Γ_without_the_longitudinal_shift_in_cm⁻¹": null, "highest_vibration_at_Γ_with_the_longitudinal_shift_in_cm⁻¹": null}, "structure": {"cell": {"a": 11.242, "b": 4.092, "c": 4.384}, "sites": [["Sn", "4c", 0.1152, 0.25, 0.0986], ["Se", "4c", 0.3558, 0.25, 0.0182]], "relaxed_in": "HSE06+D3", "starting_structure": "a calculated one from the Materials Project"}, "notes_on_the_results": {"notes": ["This tool's values are printed only as calculated, and are too unsure to count as results. The response to a field didn't converge with the k-points of our usual mesh, and no finer one was run.", "Electronic permittivity ε∞, with the ions held: 14.35 along a, 17.55 along b and 14.57 along c, with a mean of 15.49. Well below the gap and above the vibrations, the mean gives a refractive index of 3.936, and the birefringence is 0.401. Light that passes straight through the layers has indices of 3.817 and 4.189, which differ by 0.372.", "Born charges in e, as means over directions: Sn +4.15 (principal values +3.70, +4.19 and +4.56), Se −4.15 (principal values −4.57, −4.56 and −3.32).", "Static permittivity, with the ions free and the cell held: 33.7 along a, 56.5 along b and 34.1 along c, with a mean of 41.4. For a field straight across the layers it is 33.7. Of the 25.9 that the ions add to the mean, 13.0 comes from the vibration at 105 cm⁻¹ (kinetic energy 60% Se and 40% Sn), 6.21 from that at 134 cm⁻¹ (60% Se and 40% Sn) and 5.06 from that at 134 cm⁻¹ (56% Se and 44% Sn). The lowest vibration that adds 0.1 or more is at 57 cm⁻¹ (77% Sn and 23% Se), and adds 0.18. The polar vibrations' mean frequency, weighted by what each adds and taken over inverse squares, is 112 cm⁻¹.", "Optical vibrations at Γ, without the longitudinal shift, run from 38 to 200 cm⁻¹, and number 21. The lowest one's kinetic energy is 78% Sn and 22% Se, and the highest one's 62% Se and 38% Sn. With the field that a long polar wave brings, the highest frequency in any direction is 204 cm⁻¹."], "on_the_method": {"caveats": ["This tool's values are printed only as calculated, and are too unsure to count as results."]}}, "run_times": {"this_calculation": ["Our DFT code, HSE06+D3 DFPT Γ-point phonons with their ground state (8 atoms, 36 k-points): 16 min on 16 vCPUs (Intel Xeon).", "Our DFT code, r²SCAN DFPT Γ-point phonons with their ground state, 2 runs (8 atoms): 2.1 min (36 k-points) and 8.3 min (196 k-points) on 16 vCPUs (Intel Xeon).", "Our DFT code, HSE06 single point (8 atoms, 36 k-points): 75 s on 16 vCPUs (Intel Xeon).", "Our DFT code, HSE06 DFPT permittivity and Born charges with their ground state (8 atoms, 36 k-points): 14 min on 16 vCPUs (Intel Xeon).", "Our DFT code, r²SCAN DFPT permittivity and Born charges with their ground state (8 atoms, 36 k-points): 96 s on 4 vCPUs (AMD EPYC).", "Our DFT code, r²SCAN DFPT permittivity and Born charges with their ground state (8 atoms, 196 k-points, 2,880-point non-uniform k-mesh for the field's response in a reduced basis): 6.0 min on 16 vCPUs (AMD EPYC).", "Together these used 13 vCPU-hours."]}}